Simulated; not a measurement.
{"formula": "CuSe", "space_group": "P6_3/mmc", "property": "phonon-limited electrical resistivity", "method": {"name": "An attempt at harmonic phonons and their coupling to the electrons by linear response in r²SCAN, without spin–orbit coupling", "program": "dft", "known_error": "In our tests, several metals that have been made had an imaginary phonon in PBEsol, and of the 48 that didn't, three had one in r²SCAN."}, "values": {"resistivity_300K_microohm_cm": null}, "structure": {"cell": {"a": 3.985, "c": 17.351}, "sites": [["Cu", "2c", "1/3", "2/3", 0.25], ["Cu", "4f", "1/3", "2/3", 0.6077], ["Se", "2d", "1/3", "2/3", 0.75], ["Se", "4e", 0, 0, 0.0693]], "relaxed_in": "r²SCAN", "starting_structure": "a calculated one from the Materials Project"}, "ground_state": {"method": "r²SCAN", "program": "dft", "energy_above_hull_meV_per_atom": 22, "magnetic_order": "none"}, "notes_on_the_results": {"notes": ["No value is given. In r²SCAN it has an imaginary harmonic phonon, of 5.5i meV at Γ. The crystal may distort, or be held by its atoms' own motion, or the functional may be wrong. In that phonon, Cu has 92% of the atoms' mean square displacement. That displacement is 100% along c. Of the mean square motion between Cu and its nearest neighbours (Se), nearly all is across the bonds.", "The remaining notes are on the crystal's structure and ground state.", "The crystal lies 22 meV per atom above another structure of this formula, one from our own calculations in space group P-3m1."]}, "run_times": {"this_property": ["r²SCAN single point, 2 runs (12 atoms): 11 s (72 k-points) and 13 s (441 k-points) on 4 vCPUs (AMD EPYC).", "r²SCAN relaxation (12 atoms, 300 k-points, 5 steps): 23 s on 4 vCPUs (Intel Xeon 6975P-C).", "r²SCAN DFPT electron–phonon coupling with its ground state, Boltzmann resistivity and Eliashberg equations, stopped early after an imaginary phonon (12 atoms, 243 k-points, 9-point q-mesh): 3.0 min on 60 vCPUs (Intel Xeon).", "Together these used 3.1 vCPU-hours."]}}